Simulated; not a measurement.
{"property": "migration barrier of a dopant or an impurity", "host": "SiC", "host_structure": "4H", "guest": "Pt", "defect": "interstitial Pt", "charge": 2, "unpaired_electrons": 0, "choice_of_charge": "A rough first look in r²SCAN tried the charges +2, +1 and 0. This one was taken as the lowest of those over part of the gap. It needn't be the stable one at a given Fermi level.", "definition": "The highest point of the lowest path that was found on which the guest can travel without end in at least one direction, counted from the defect's lowest form (a form is a relaxed local minimum), at a fixed charge and spin. As for diffusion in equilibrium, the path needn't pass through that form, though a guest that starts there has to get out of it first. The guest may take a host atom's site while that atom stays beside it (within 3.3 Å for the lowest form, unless the path has a lower one, and about 4.7 Å on the way, or 0.3 Å more in the larger cell). It leaves out the energy to form the defect, and any trapping at others.", "method": "Plane-wave PAW DFT in our DFT code, on the host's r²SCAN lattice, with the supercell fixed and all atoms free. Forms were relaxed from many starts and joined by climbing-image elastic bands, in r²SCAN at 420 eV, in 96 sites with one mean-value k-point. The search then went on from its low forms and hops in 400 sites with one mean-value k-point. In all it took 378 relaxations and 395 bands in r²SCAN. r²SCAN's barrier is from single points on the deciding structures, at 520 eV with 2×2×2 k-points. HSE06's adds to each of those the change from r²SCAN to HSE06 in the 96-site cell, where both relaxed the forms and the bands. HSE06 had no search of its own. The barrier has no spin polarisation. Single points at 420 eV, with the searches' k-points, then tested the lowest form and the highest saddle against r²SCAN's triplet and, if that lay under 2.5 eV above, against a start with opposite spins. Warnings about magnetism can come from those. A charged cell has a uniform background, and no correction, which would nearly cancel in a barrier. There is no zero-point, thermal, spin–orbit or added dispersion term.", "known_errors": "Against measured barriers of interstitials, r²SCAN missed 13 in covalent semiconductors, mostly silicon, by 0.11 eV on average (at worst 0.75 too low); 5 of H, Li and He in TiO₂, SnO₂ and In₂O₃ by 0.42 eV on average (at worst 1.15 too low); and 10 loosely measured ones, most in nitrides, by 0.43 eV on average (at worst 1.15 too low). HSE06 did about as well. None was of a halogen or in HfO₂, ZrO₂ or Al₂O₃, and a measured barrier can include trapping or be along a harder direction. The search can miss a lower form or path. A second one, with other random starts and twice the effort, moved 3 of 97 barriers by over 0.1 eV. VASP, on the same structures, came within 0.02 eV of 18 r²SCAN barriers of closed-shell defects in hosts with a gap, on average, and 0.11 at worst.", "migration_barrier_eV": {"r2SCAN": 1.91, "HSE06": 1.93}, "r2SCAN_barrier_is_for_travel": "within the (0 0 1) plane", "directions": {"about": "These are r²SCAN's as relaxed, and those by extent count from form A. Directions and planes are in the conventional cell, and stand for their equivalents, which together may span more dimensions than one path does. All but the lowest had a lighter search, and so are upper bounds.", "r2SCAN_barriers_by_extent_of_travel_eV": {"within the (0 0 1) plane": 1.85, "in all three dimensions": 2.95}, "if_it_never_rests_on_a_host_site": {"r2SCAN_barrier_eV": 1.07, "from_a_form_whose_r2SCAN_energy_is_eV": 0.79, "which_is": "Pt between the sites. Nearest to the guest are 1 C at 1.84 Å, 2 C at 2.14 to 2.15 Å and 2 Si at 2.19 Å."}}, "path": {"about": "Structures and energies here are r²SCAN's as relaxed, before the final single points, and energies count from form A. A letter stands for all of a form's copies by symmetry, and a hop may be taken either way. Up to five of the lowest forms are listed, with those on the path. Other atoms than those named may lie well off their sites.", "forms": {"A": {"r2SCAN_energy_eV": 0.0, "is": "Pt 0.3 Å from a site of C, with a displaced C atom 2.1 Å from it. Nearest to the guest are 1 C at 2.15 Å and 4 Si at 2.26 Å."}, "B": {"r2SCAN_energy_eV": 0.39, "is": "Pt 0.3 Å from a site of C, with a displaced C atom 3.1 Å from it. Nearest to the guest are 4 Si at 2.24 to 2.26 Å and 1 C at 2.30 Å."}, "C": {"r2SCAN_energy_eV": 0.44, "is": "Pt 0.3 Å from a site of C, with a displaced C atom 3.1 Å from it. Nearest to the guest are 4 Si at 2.24 to 2.27 Å and 1 C at 2.30 Å."}, "D": {"r2SCAN_energy_eV": 0.45, "is": "Pt 0.3 Å from a site of C, with a displaced C atom 3.2 Å from it. Nearest to the guest are 4 Si at 2.24 to 2.25 Å and 1 C at 2.32 Å."}, "E": {"r2SCAN_energy_eV": 0.53, "is": "Pt 0.3 Å from a site of C, with a displaced C atom 3.1 Å from it. Nearest to the guest are 4 Si at 2.24 to 2.26 Å and 1 C at 2.27 Å."}, "F": {"r2SCAN_energy_eV": 0.79, "is": "Pt between the sites. Nearest to the guest are 1 C at 1.84 Å, 2 C at 2.14 to 2.15 Å and 2 Si at 2.19 Å."}, "G": {"r2SCAN_energy_eV": 1.16, "is": "Pt between the sites. Nearest to the guest are 1 C at 1.85 Å, 3 Si at 2.19 to 2.24 Å and 2 C at 2.21 Å."}, "H": {"r2SCAN_energy_eV": 1.58, "is": "Pt between the sites. Nearest to the guest are 3 C at 2.02 to 2.19 Å and 3 Si at 2.20 to 2.36 Å."}}, "hops": [{"hop": 1, "between": ["H", "F"], "largest_moves": "Pt by 1.0 Å", "r2SCAN_energies_along_it_eV": [1.58, 1.84, 1.38, 0.95, 0.79]}, {"hop": 2, "between": ["G", "H"], "largest_moves": "Pt by 0.8 Å", "r2SCAN_energies_along_it_eV": [1.16, 1.28, 1.51, 1.63, 1.58]}, {"hop": 3, "between": ["G", "G"], "largest_moves": "C by 0.9 Å and Pt by 0.7 Å", "r2SCAN_energies_along_it_eV": [1.16, 1.42, 1.85, 1.43, 1.16], "is_the_highest": true}], "a_sequence_of_hops_that_repeats": [1, 2, 3, 2, 1], "at_the_highest_saddle": "Nearest to the guest are 2 C at 1.98 to 2.06 Å, 4 Si at 2.18 to 2.35 Å and 2 C at 2.37 Å.", "r2SCAN_top_of_the_lowest_path_found_that_passes_through_A_as_relaxed_eV": 2.33}, "other_spins_with_energies_over_this_lowest_form": [{"unpaired_electrons": 2, "lowest_form_eV": {"r2SCAN_in_the_smaller_cell": 0.64}, "top_of_its_path_eV": {"r2SCAN_in_the_smaller_cell": 1.92}}], "r2SCAN_as_relaxed_by_sites_in_the_supercell_eV": {"96": 1.88, "400": 1.85, "96, for the larger cell's form and saddle": 1.88}, "structures": {"about": "The cells are the host's r²SCAN ones. The atoms are those within 4.5 Å of the guest, in Å from it, as r²SCAN relaxed them. The saddle needn't lie beside the lowest form.", "space_group": "P6_3mc (186)", "conventional_cell_ang": [[3.078, 0.0, 0.0], [-1.539, 2.665, 0.0], [0.0, 0.0, 10.077]], "supercell_ang": [[15.388, 0.0, 0.0], [-7.694, 13.326, 0.0], [0.0, 0.0, 20.153]], "lowest_form": ["Pt 0.00 0.00 0.00", "C -0.65 -0.38 2.01", "Si 0.32 0.19 -2.23", "Si 0.30 2.16 0.57", "Si 2.02 -0.82 0.57", "Si -1.90 -1.10 0.56", "C -1.32 -2.64 -0.18", "C -2.95 0.18 -0.18", "C 1.82 -2.54 -0.12", "C -1.29 2.85 -0.12", "C -1.81 -1.04 2.35", "C 0.27 -1.64 -2.68", "C -1.29 1.06 -2.68", "Si 0.57 0.33 3.09", "C 0.34 2.07 2.44", "C 1.96 -0.74 2.44", "C 3.39 0.17 -0.14", "C 1.84 2.86 -0.14", "C 1.86 1.07 -2.71", "Si 0.26 -3.42 0.52", "Si -2.83 1.94 0.52", "Si -1.28 -2.53 -2.07", "Si -2.83 0.16 -2.07", "Si 1.81 -2.51 -2.03", "Si -1.27 2.83 -2.03", "Si 3.37 1.95 0.52", "Si 3.36 0.16 -2.04", "Si 1.82 2.83 -2.04", "C 0.24 -3.37 2.41", "C -2.81 1.90 2.41", "C -2.82 -1.62 -2.65", "Si -1.36 -2.69 3.11", "Si -3.02 0.17 3.11", "Si 1.82 -2.52 3.06", "Si -1.27 2.84 3.06"], "highest_saddle": ["Pt 0.00 0.00 0.00", "C -0.70 -0.40 -1.81", "C 1.59 0.92 0.94", "Si 1.72 1.00 -0.89", "Si -0.79 -0.45 2.02", "Si -0.36 -2.11 -0.96", "Si -2.01 0.75 -0.96", "C -0.39 -2.07 1.09", "C -1.99 0.70 1.09", "Si 2.84 -0.19 1.67", "Si 1.25 2.56 1.67", "C 2.90 -0.19 -1.58", "C 1.28 2.61 -1.58", "C 1.22 -2.87 -1.52", "C -1.88 2.50 -1.52", "Si 2.75 -1.95 -0.88", "Si -0.31 3.36 -0.88", "C 2.73 -1.95 1.02", "C -0.33 3.34 1.02", "Si 1.22 -2.88 1.67", "Si -1.89 2.50 1.68", "Si -0.37 -0.21 -3.57", "C -0.36 -0.21 3.70", "C -1.93 -2.90 -1.53", "C -3.48 -0.22 -1.53", "Si -1.96 -2.93 1.68", "Si -3.52 -0.23 1.68", "Si -3.45 -1.99 -0.88", "C -3.44 -1.99 1.03", "C 1.22 -1.08 -4.04", "C -0.33 1.60 -4.04", "Si 2.78 -0.19 -3.45", "Si 1.23 2.50 -3.45", "C 2.74 -0.19 3.55", "C 1.20 2.48 3.55"]}, "warnings_in_any_run_including_those_set_aside": {"cutoff_below_recommended": "The cutoff of 420 eV is below the recommended 500 eV.", "neb_end_point": "The first end point is at least 0.073 eV higher than another geometry on the same side of the energy maximum, so the barrier from this end point is underestimated.", "neb_electronic_states": "The barrier may be based on energies from two different electronic states.", "barrier_in_doubt": "The path is highest at an end point, so it has no barrier, to the accuracy of force_tolerance.", "changed_orbitals": "An atom's p, d or f electrons moved to other orbitals or atoms between two SCF runs.", "lost_moment": "An atom or the cell lost its initial magnetic moment.", "changed_spin": "The magnetic moment of an atom or the cell changed by 0.4 Bohr magnetons between two SCF runs."}, "run_times": ["a first look at one charge, with several r²SCAN relaxations side by side, in our DFT code (97 atoms): 202 s on 16 vCPUs (AMD EPYC).", "a stretch of the search, which is many r²SCAN relaxations and elastic bands, in our DFT code, 13 runs (97 to 401 atoms): 915 to 7,735 s each on 16 vCPUs (AMD EPYC, Intel Xeon).", "r²SCAN single point, in our DFT code, 6 runs (97 atoms): 10 to 35 s each on 16 vCPUs (AMD EPYC, Intel Xeon).", "r²SCAN single point, at the higher cutoff and on the finer mesh, in our DFT code, 5 runs (401 atoms): 359 to 417 s each on 16 vCPUs (AMD EPYC).", "relaxations in r²SCAN and then in HSE06, in our DFT code (97 atoms): 81 s on 16 vCPUs (AMD EPYC).", "elastic bands in r²SCAN and then in HSE06, with their ends' relaxations, in our DFT code, 4 runs (97 atoms): 319 to 554 s each on 16 vCPUs (AMD EPYC).", "HSE06 single point, in our DFT code (97 atoms): 48 s on 16 vCPUs (AMD EPYC).", "r²SCAN single points that test a closed shell against spin-polarised states, in our DFT code (401 atoms): 622 s on 16 vCPUs (AMD EPYC).", "r²SCAN and HSE06 single points that test a closed shell against spin-polarised states, in our DFT code, 2 runs (97 atoms): 243 to 268 s each on 16 vCPUs (AMD EPYC)."]}